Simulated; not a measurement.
{"formula": "LaGe", "space_group": "Cmcm", "property": "surface energy and work function", "of": {"face": "(1 0 0)", "termination": "LaGe, with LaGe at 2.29 Å beneath it as cut"}, "method": {"name": "r²SCAN on a slab", "program": "dft", "known_error": "In our r²SCAN tests, work functions were 0.2 eV too low on average and up to 0.7 (37 faces of 16 crystals), and five elements' mean surface energies within 21% of measurement; compounds' are untested."}, "notes": ["The surface stress is rough: in our test on one face of a metal, it went from 0.8 to 1.9 N/m with the mesh and the thickness.", "The cut breaks 25.5 La–Ge (3.17 to 3.33 Å) and 4.3 La–La (3.90 Å) bonds per nm², for the two new faces together.", "The slab is bare and stoichiometric. A learned potential (PET-OMat) chose its cut and starting positions, from which r²SCAN relaxed it. A reconstruction may have been missed, and no other thickness was tried."], "structure": {"cell": {"a": 4.582, "b": 13.888, "c": 6.773}, "sites": [["La", "4c", 0, 0.0465, 0.25], ["La", "4c", 0, 0.7736, 0.25], ["Ge", "8f", 0, 0.4005, 0.0566]], "relaxed_in": "r²SCAN", "starting_structure": "a measured one from the Crystallography Open Database", "slab": {"atoms": 40, "thickness_A": 11.5, "surface_cell": {"a": 6.77, "b": 13.89, "gamma": 90.0}}}, "values": {"surface_energy_J_per_m2": 1.32, "work_function_eV": 3.44, "tensile_surface_stress_averaged_over_directions_N_per_m": 0.6, "outer_atoms_move_out_from_slab_middle_A": {"La": {"least": -0.17, "greatest": -0.06}, "Ge": -0.07}}, "ground_state": {"method": "r²SCAN", "program": "dft", "energy_above_hull_meV_per_atom": 0, "magnetic_order": "none"}, "run_times": {"this_property": ["The learned potential PET-OMat, first guess at the structure, which DFT may not use (8 atoms): 12 s on 4 vCPUs (AMD EPYC).", "The learned potential PET-OMat, screening and relaxations of candidate slabs, 3 runs (at most 112 atoms): from 25 s (1 face) to 2.7 min (13 faces) on 16 vCPUs, summing to 3.6 min.", "r²SCAN relaxation in a fixed cell, 3 runs (cell with vacuum): from 28 s (16 atoms, 48 k-points, 5 steps) to 88 s (40 atoms, 18 k-points, 7 steps) on 16 vCPUs (AMD EPYC), summing to 3.0 min.", "r²SCAN single point, 6 runs: from 28 s (8 atoms, 960 k-points) to 84 s (40 atoms, 32 k-points, cell with vacuum) on 16 vCPUs (AMD EPYC), summing to 4.8 min.", "Together these used 3.0 vCPU-hours.", "These runs were for 3 cuts of its faces together."]}}